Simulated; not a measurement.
{"formula": "Na4Dy3ErSe8", "space_group": "R-3m", "property": "band gap", "method": {"name": "HSE06, without phonons or spin–orbit coupling", "program": "our DFT code", "known_error": "In our tests on six semiconductors with 4f electrons in the core, HSE06's gap was narrower than the measured one, mostly an edge of absorption, by 0.35 eV on average and by up to 0.6."}, "notes": ["Whether the gap is direct is left open, since the calculated cell is nearly 4 copies of a smaller one, whose bands it folds together.", "Real 4f levels can lie within the gap, and absorb light below it.", "The remaining notes are on the crystal's structure and ground state.", "Dy and Er are calculated as trivalent, with their 4f electrons held in the core, so those moments and levels are left out. Their PAW files are pslibrary's, regenerated with an added f projector that was set by agreement with VASP."], "values": {"band_gap_eV": 2.61, "gap_type": null, "least_direct_gap_eV": null}, "structure": {"cell": {"a": 8.186, "c": 20.59}, "sites": [["Na", "3a", 0, 0, 0], ["Na", "9e", 0.5, 0, 0], ["Dy", "9d", 0.5, 0, 0.5], ["Er", "3b", 0, 0, 0.5], ["Se", "6c", 0, 0, 0.2444], ["Se", "18h", 0.1657, 0.8343, 0.5773]], "relaxed_in": "r²SCAN+rVV10", "starting_structure": "a calculated one from the Alexandria database"}, "ground_state": {"method": "r²SCAN+rVV10", "program": "our DFT code", "energy_above_hull_meV_per_atom": 0, "band_gap_eV": 2.17, "magnetic_order_without_4f_moments": "none"}, "run_times": {"this_property": ["Our DFT code, HSE06 single point with band energies (16 atoms, 3×3×3 k-mesh, bands at 2 k-points): 62 s on 16 vCPUs (AMD EPYC)."]}}